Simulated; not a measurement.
{"formula": "LiH", "space_group": "Fm-3m", "property": "the electronic and static permittivities, Born charges and optical vibrations at Γ", "method": {"name": "the dielectric response, starting from the crystal as relaxed in HSEsol", "program": "our DFT code", "run_in": "HSEsol", "as_run": ["Our DFT code calculated the response to a field and the vibrations at Γ by perturbation theory in HSEsol, for the relaxed crystal."], "by_quantity": ["birefringence: HSEsol, of the electrons alone, at long wavelengths; in size", "refractive index: HSEsol, of the electrons alone, at long wavelengths"], "in_general": "Perturbation theory gives the electronic permittivity and, except in most magnets, the Born charges. Where it can't take the ground state's functional, another stands in. Harmonic vibrations give the ions' part. Against measurements, r²SCAN's electronic permittivity was typically 5% off (HSE06's 2%), at worst 31% high or 66% low, and the top frequency 3%. Across 120 crystals, r²SCAN's static permittivity was typically 4% off below 20, and 21% above. Our DFT code gives the electrons' response and force constants. A repeat uses VASP. Our own scripts take slopes where runs give only forces or Berry phases, impose symmetry and sum rules, find the modes, and apply Gonze and Lee's formulas."}, "notes": ["Our DFT code calculated the response to a field and the vibrations at Γ by perturbation theory in HSEsol, for the relaxed crystal."], "structure": {"cell": {"a": 3.971}, "sites": [["Li", "4a", 0, 0, 0], ["H", "4b", 0.5, 0.5, 0.5]], "relaxed_in": "HSEsol", "starting_structure": "a measured one, of the deuterated compound, from the Crystallography Open Database"}, "values": {"electronic_permittivity": 4.11, "static_permittivity": 13.3, "refractive_index": 2.029, "birefringence": 0, "lowest_optical_vibration_at_Γ_in_cm⁻¹": 628, "highest_vibration_at_Γ_without_the_longitudinal_shift_in_cm⁻¹": 628, "highest_vibration_at_Γ_with_the_longitudinal_shift_in_cm⁻¹": 1130}, "notes_on_the_results": {"notes": ["Electronic permittivity ε∞, with the ions held: 4.11. Well below the gap and above the vibrations, the mean gives a refractive index of 2.029.", "Born charges in e, as means over directions: Li +1.01, H −1.01.", "Static permittivity, with the ions free and the cell held: 13.3. The ions' part comes from the vibration at 628 cm⁻¹, whose kinetic energy is 87% H and 13% Li.", "Optical vibrations at Γ, without the longitudinal shift, in cm⁻¹: 628* (×3). Those marked * are infrared-active. With the field that a long polar wave brings, the highest frequency in any direction is 1130 cm⁻¹."]}, "run_times": {"this_calculation": ["Our DFT code, HSEsol DFPT Γ-point phonons with their ground state (2 atoms, 8×8×8 k-mesh): 6 s on 16 vCPUs (Intel Xeon).", "Our DFT code, HSEsol single point (2 atoms, 5×5×5 k-mesh): 1 s on 16 vCPUs (Intel Xeon).", "Our DFT code, HSEsol DFPT permittivity and Born charges with their ground state (2 atoms, 5×5×5 k-mesh, 12×12×12 k-mesh for the field's response in a reduced basis, 5×5×5 k-mesh for the exact exchange in that response): 26 s on 16 vCPUs (Intel Xeon).", "Together these used 8.8 vCPU-minutes."]}}